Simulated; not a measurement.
{"series": "Ions by the loss of EtCp from Rh(EtCp)(CO)ₙ, in the gas", "what_changes": "the number of CO ligands, n", "about": "These values are gathered from the members' own records, and the series may have further members that aren't given here. A pair of members is compared in the methods that have both. The methods disagree on it if two put it in opposite orders, each by more than any stated margin, and it's otherwise too close to tell if one is within that margin. Signs are counted likewise. A percentage is null where the mean size is within the margin. Agreement between methods doesn't show that they're right.", "quantities": [{"quantity": "the threshold at 0 K of dissociative attachment, with the electron on what is lost, in eV", "methods_and_checks": ["A threshold is the least energy that an electron has to bring for the parts at rest, with no barrier or resonance calculated, and a negative one means that the step gives out energy. Single points in PySCF, in a triple-zeta basis with diffuse functions (quadruple zeta for CCSD(T)), on ωB97X-D3(BJ) structures, with a shared spin–orbit shift and, unless the value is vertical, zero-point energy. A member may never have been made. Each ion has the lowest form that any start reached. Other isomers weren't searched for, and may lie lower. Thresholds of attachment aren't checked against measurements."], "members": [{"member": "e⁻ + Rh(EtCp) → Rh + EtCp⁻", "note": "The doublet of Rh lies too close to its quartet to be sure of its spin. One determinant may give only part of the spin–orbit lowering of the free Rh, so thresholds that produce it may be too high.", "ωB97M-V": 1.56, "PBE0-D3(BJ)": 1.39, "r²SCAN-D4": 1.47, "B2GP-PLYP-D3(BJ)": 1.45, "CCSD(T)": 1.56}, {"member": "e⁻ + Rh(EtCp)(CO) → Rh(CO) + EtCp⁻", "note": "The triplet of Rh(EtCp)(CO) lies too close to its singlet to be sure of its spin.", "ωB97M-V": 1.2, "PBE0-D3(BJ)": 1.32, "r²SCAN-D4": 1.49, "B2GP-PLYP-D3(BJ)": 1.53}, {"member": "e⁻ + Rh(EtCp)(CO)2 → Rh(CO)2 + EtCp⁻", "ωB97M-V": 2.07, "PBE0-D3(BJ)": 2.06, "r²SCAN-D4": 2.13, "B2GP-PLYP-D3(BJ)": 2.4}], "agreement": {"margin": 0.05, "all methods": {"on_each_member's_sign": {"agree": 3, "disagree": 0}, "on_each_pair's_order": {"agree": 2, "disagree": 1}}, "PBE0-D3(BJ) against ωB97M-V": {"on_each_member's_sign": {"agree": 3, "disagree": 0}, "on_each_pair's_order": {"agree": 3, "disagree": 0}, "mean_difference": -0.02, "mean_absolute_difference_as_percent_of_the_mean_size": 6.2, "mean_absolute_difference_in_changes_between_members_as_percent_of_their_mean_size": 33.3}, "r²SCAN-D4 against ωB97M-V": {"on_each_member's_sign": {"agree": 3, "disagree": 0}, "on_each_pair's_order": {"agree": 2, "disagree": 0, "too_close_to_tell": 1}, "mean_difference": 0.0867, "mean_absolute_difference_as_percent_of_the_mean_size": 9.1, "mean_absolute_difference_in_changes_between_members_as_percent_of_their_mean_size": 43.7}, "B2GP-PLYP-D3(BJ) against ωB97M-V": {"on_each_member's_sign": {"agree": 3, "disagree": 0}, "on_each_pair's_order": {"agree": 2, "disagree": 1}, "mean_difference": 0.183, "mean_absolute_difference_as_percent_of_the_mean_size": 15.9, "mean_absolute_difference_in_changes_between_members_as_percent_of_their_mean_size": 50.6}}}, {"quantity": "the threshold at 0 K of dissociative ionisation, in eV", "methods_and_checks": ["A threshold is the least energy that an electron has to bring for the parts at rest, with no barrier or resonance calculated, and a negative one means that the step gives out energy. Single points in PySCF, in a triple-zeta basis with diffuse functions (quadruple zeta for CCSD(T)), on ωB97X-D3(BJ) structures, with a shared spin–orbit shift and, unless the value is vertical, zero-point energy. A member may never have been made. Each ion has the lowest form that any start reached. Other isomers weren't searched for, and may lie lower. The check that follows covers only the members that are marked as within it. On 16 measured thresholds of dissociative ionisation (of halomethanes, three hydrides and three carbonyls), ωB97M-V is off by a mean of 0.25 eV (2.1%), which passes the limit of 3% that was set beforehand, as do its trends."], "members": [{"member": "e⁻ + Rh(EtCp) → Rh⁺ + EtCp + 2 e⁻", "note": "ωB97M-V is 0.39 eV from CCSD(T) for this value, so the main value is unsure. CCSD(T) is unsure, since its triples move it by 0.65 eV for this value. Its own record has more doubts.", "ωB97M-V": 10.33, "PBE0-D3(BJ)": 10.52, "r²SCAN-D4": 10.75, "B2GP-PLYP-D3(BJ)": 10.58, "CCSD(T)": 10.72}, {"member": "e⁻ + Rh(EtCp)(CO) → Rh(CO)⁺ + EtCp + 2 e⁻", "note": "The triplet of Rh(EtCp)(CO) lies too close to its singlet to be sure of its spin.", "ωB97M-V": 10.55, "PBE0-D3(BJ)": 10.72, "r²SCAN-D4": 11.01, "B2GP-PLYP-D3(BJ)": 11.24}, {"member": "e⁻ + Rh(EtCp)(CO)2 → Rh(CO)2⁺ + EtCp + 2 e⁻", "note": "The methods disagree on the spin of Rh(CO)2⁺: the triplet is lower in ωB97M-V, by up to 0.08 eV. The relaxed Rh(CO)2⁺ is taken as the singlet in every method.", "ωB97M-V": 11.39, "PBE0-D3(BJ)": 11.53, "r²SCAN-D4": 11.71, "B2GP-PLYP-D3(BJ)": 12.11}], "agreement": {"margin": 0.05, "all methods": {"on_each_member's_sign": {"agree": 3, "disagree": 0}, "on_each_pair's_order": {"agree": 3, "disagree": 0}}, "PBE0-D3(BJ) against ωB97M-V": {"on_each_member's_sign": {"agree": 3, "disagree": 0}, "on_each_pair's_order": {"agree": 3, "disagree": 0}, "mean_difference": 0.167, "mean_absolute_difference_as_percent_of_the_mean_size": 1.5, "mean_absolute_difference_in_changes_between_members_as_percent_of_their_mean_size": 4.7}, "r²SCAN-D4 against ωB97M-V": {"on_each_member's_sign": {"agree": 3, "disagree": 0}, "on_each_pair's_order": {"agree": 3, "disagree": 0}, "mean_difference": 0.4, "mean_absolute_difference_as_percent_of_the_mean_size": 3.7, "mean_absolute_difference_in_changes_between_members_as_percent_of_their_mean_size": 13.2}, "B2GP-PLYP-D3(BJ) against ωB97M-V": {"on_each_member's_sign": {"agree": 3, "disagree": 0}, "on_each_pair's_order": {"agree": 3, "disagree": 0}, "mean_difference": 0.553, "mean_absolute_difference_as_percent_of_the_mean_size": 5.1, "mean_absolute_difference_in_changes_between_members_as_percent_of_their_mean_size": 44.3}}}, {"quantity": "the threshold at 0 K of dissociative attachment, with the electron on what remains, in eV", "methods_and_checks": ["A threshold is the least energy that an electron has to bring for the parts at rest, with no barrier or resonance calculated, and a negative one means that the step gives out energy. Single points in PySCF, in a triple-zeta basis with diffuse functions (quadruple zeta for CCSD(T)), on ωB97X-D3(BJ) structures, with a shared spin–orbit shift and, unless the value is vertical, zero-point energy. A member may never have been made. Each ion has the lowest form that any start reached. Other isomers weren't searched for, and may lie lower. Thresholds of attachment aren't checked against measurements."], "members": [{"member": "e⁻ + Rh(EtCp) → Rh⁻ + EtCp", "note": "One determinant may give only part of the spin–orbit lowering of the free Rh⁻, so thresholds that produce it may be too high.", "ωB97M-V": 2.22, "PBE0-D3(BJ)": 2.09, "r²SCAN-D4": 2.04, "B2GP-PLYP-D3(BJ)": 2.21, "CCSD(T)": 2.15}, {"member": "e⁻ + Rh(EtCp)(CO) → Rh(CO)⁻ + EtCp", "note": "The triplet of Rh(EtCp)(CO) lies too close to its singlet to be sure of its spin.", "ωB97M-V": 2.01, "PBE0-D3(BJ)": 1.76, "r²SCAN-D4": 1.65, "B2GP-PLYP-D3(BJ)": 1.68}, {"member": "e⁻ + Rh(EtCp)(CO)2 → Rh(CO)2⁻ + EtCp", "ωB97M-V": 1.92, "PBE0-D3(BJ)": 1.66, "r²SCAN-D4": 1.48, "B2GP-PLYP-D3(BJ)": 1.6}], "agreement": {"margin": 0.05, "all methods": {"on_each_member's_sign": {"agree": 3, "disagree": 0}, "on_each_pair's_order": {"agree": 3, "disagree": 0}}, "PBE0-D3(BJ) against ωB97M-V": {"on_each_member's_sign": {"agree": 3, "disagree": 0}, "on_each_pair's_order": {"agree": 3, "disagree": 0}, "mean_difference": -0.213, "mean_absolute_difference_as_percent_of_the_mean_size": 10.4, "mean_absolute_difference_in_changes_between_members_as_percent_of_their_mean_size": 43.3}, "r²SCAN-D4 against ωB97M-V": {"on_each_member's_sign": {"agree": 3, "disagree": 0}, "on_each_pair's_order": {"agree": 3, "disagree": 0}, "mean_difference": -0.327, "mean_absolute_difference_as_percent_of_the_mean_size": 15.9, "mean_absolute_difference_in_changes_between_members_as_percent_of_their_mean_size": 86.7}, "B2GP-PLYP-D3(BJ) against ωB97M-V": {"on_each_member's_sign": {"agree": 3, "disagree": 0}, "on_each_pair's_order": {"agree": 3, "disagree": 0}, "mean_difference": -0.22, "mean_absolute_difference_as_percent_of_the_mean_size": 10.7, "mean_absolute_difference_in_changes_between_members_as_percent_of_their_mean_size": 106.7}}}]}